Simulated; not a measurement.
{"series": "recombinative desorption, as the site changes (reaction: Cl* + H* → HCl(g); crystal: Si; face: (001)-2×1; cover of the other sites: H; a guest atom: with one Ga atom just under the site)", "what_changes": "the site", "about": "These values are gathered from the members' own records, and the series may have further members that aren't given here. A pair of members is compared in the methods that have both. The methods disagree on it if two put it in opposite orders, each by more than any stated margin, and it's otherwise too close to tell if one is within that margin. Signs are counted likewise. A percentage is null where the mean size is within the margin. Agreement between methods doesn't show that they're right.", "quantities": [{"quantity": "the reaction energy, in eV", "methods_and_checks": ["Plane-wave PAW DFT on slabs in the DFT code, with no zero-point terms. A learned potential proposed the structures, r²SCAN+rVV10 converged them, and any other method is a single point on those. This sort of step missed our check against measurements. Against 6 measured barriers to the desorption of H₂ from Si, Ge and diamond, and of HCl and HBr from Ge, with zero-point terms added and the lowest of our mechanisms for each, r²SCAN+rVV10 was off by 0.33 eV on average (15% of their mean size), and too high in 4. On the same structures the error was 0.34 eV (15%) in HSE06-D3(BJ), 0.43 eV (19%) in rev-vdW-DF2, 0.49 eV (21%) in RPBE. Of 8 differences over 0.3 eV between those cases, r²SCAN+rVV10 had the right sign in 8, and was off by 0.63 eV (39%) on average. Most of the references rest on desorption peaks with an assumed prefactor, and are uncertain by about 15%. The largest misses, on diamond, are each for one mechanism. RPBE has no dispersion term, so can put a state that dispersion binds, as it does a large adsorbed molecule, far too high. The methods' agreement is therefore also counted without it."], "members": [{"member": "at neighbouring atoms of two dimers in one row (Si–Cl and Si–H)", "r²SCAN+rVV10": 2.41, "HSE06-D3(BJ)": 2.22, "rev-vdW-DF2": 2.35, "RPBE": 2.05}, {"member": "at the two atoms of one dimer (Si–Cl and Si–H)", "r²SCAN+rVV10": 2.33, "HSE06-D3(BJ)": 2.14, "rev-vdW-DF2": 2.26, "RPBE": 1.97}], "agreement": {"margin": 0.03, "all methods but RPBE": {"on_each_member's_sign": {"agree": 2, "disagree": 0}, "on_each_pair's_order": {"agree": 1, "disagree": 0}}, "all methods": {"on_each_member's_sign": {"agree": 2, "disagree": 0}, "on_each_pair's_order": {"agree": 1, "disagree": 0}}, "HSE06-D3(BJ) against r²SCAN+rVV10": {"on_each_member's_sign": {"agree": 2, "disagree": 0}, "on_each_pair's_order": {"agree": 1, "disagree": 0}, "mean_difference": -0.19, "mean_absolute_difference_as_percent_of_the_mean_size": 8.0, "mean_absolute_difference_in_changes_between_members_as_percent_of_their_mean_size": 0.0}, "rev-vdW-DF2 against r²SCAN+rVV10": {"on_each_member's_sign": {"agree": 2, "disagree": 0}, "on_each_pair's_order": {"agree": 1, "disagree": 0}, "mean_difference": -0.065, "mean_absolute_difference_as_percent_of_the_mean_size": 2.7, "mean_absolute_difference_in_changes_between_members_as_percent_of_their_mean_size": 12.5}, "RPBE against r²SCAN+rVV10": {"on_each_member's_sign": {"agree": 2, "disagree": 0}, "on_each_pair's_order": {"agree": 1, "disagree": 0}, "mean_difference": -0.36, "mean_absolute_difference_as_percent_of_the_mean_size": 15.2, "mean_absolute_difference_in_changes_between_members_as_percent_of_their_mean_size": 0.0}}}]}